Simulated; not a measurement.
{"step": "HCOOH* → HCOO* + H*", "covered_by": "CH2CHCH2*, 3 in the cell, or 2.7 a nm²", "face": "Mo(110)", "about": "Part of a network of reactions for the thermal atomic layer deposition of Mo on itself. The slab was cut from the crystal at rev-vdW-DF2's lattice (a = 3.149 Å), and is 6.7 Å thick, with its lowest 50% of atoms held. In rev-vdW-DF2's tests of this slab with Cl, CO and an adatom, a finer k-mesh than the energies' moved an energy of adsorption by up to 0.03 eV (1.5%), a wider cell (where the site was the same) by 0.02 eV (0.8%), and more held layers by 0.02 eV (0.9%), where the percentages are of those energies' mean size. ", "method": "Plane-wave PAW DFT in our DFT code. rev-vdW-DF2 made the structures and vibrations, from starts that learned potentials proposed, and r²SCAN+rVV10, optB88-vdW and RPBE are single points on those structures. optB88-vdW is close kin to rev-vdW-DF2, so their agreement shows little. RPBE has no dispersion, so it binds large fragments too weakly, to the slab and to each other. A star marks what is adsorbed. Energies are electronic, with no zero-point energy unless they say so. PET-MAD ran with D3 dispersion. The slab is Mo64, with its lowest 32 atoms held, in a cell of 1.12 nm² by 25 Å, with a dipole correction. Its k-mesh is 2×2 shifted for structures and 3×3 for energies, which are extrapolated from a Gaussian smearing of 0.2 eV. Each energy had a search for lower electronic states. rev-vdW-DF2's also tested for a magnet, and the other methods have spin only where it found one. In a bond or a structure the slab's atoms are marked (s) and the layer's (l), and z is from the slab's highest atom under the layer alone. Atoms count as bonded within 1.22 times the sum of their covalent radii plus 0.1 Å, and hollows of different stacking aren't told apart. Wavenumbers are with the slab held still, so by the reduced mass the stretch of a bond to one of its atoms is too low, by up to about half where that atom is much the lighter. The layer is held still too, so the stretch of a heavy atom's bond to one of its light atoms can be several times too low. The layer's copies are spectators, and whatever the equation names is added to them. Every structure has that same count, which stay whole on the slab but are arranged anew, and its energy is taken against the layer alone, as its own search arranged it, which needn't be the lowest way. What is added can squeeze the spectators into the rest of a small cell, which can cost more than on a wide face at this coverage. Only a metal atom that is added, bare or in a complex, may bond to spectators, and not if one of its ligands is their like. Any other bond to one counts as another species, and so as another step. Whether such a layer would form, or last at a process's temperature, isn't tested here. Each reactant and product is at its lowest found, in a cell of its own with the whole layer.", "the_layer_alone_in_rev-vdW-DF2": {"copies_by_their_bonds": {"C to 1 Mo; C to 2 Mo; C to 3 Mo; H to 1 Mo (×2)": 2, "C to 1 Mo; C to 3 Mo (×2); H to 1 Mo (×2)": 1}}, "search": "The learned potential PET-MAD began 18 scans and 40 guesses with the bonds half made, tried tops in 64 further arrangements of the spectators, and refined the lowest. Another search began from a low pose of HCOOH* that DFT had relaxed. DFT tried only the lowest few paths, and a lower one may exist. Moves between sites, of the spectators too, are taken to be faster than the step.", "known_errors": ["Against 15 barriers of small molecules on Ru, Rh, Ir and NiAl, derived from measurements (three are those of functionals that match molecular beams, one of them RPBE), the mean absolute error was 0.41 eV (46% of the mean size) in rev-vdW-DF2, 0.50 (55%) in r²SCAN+rVV10, 0.35 (39%) in optB88-vdW and 0.16 (18%) in RPBE. On average rev-vdW-DF2 put the 7 from the gas 0.56 eV (77%) too low, the 5 splittings on the surface 0.29 eV (31%) too low and the 3 recombinations 0.28 eV (22%) too high. In rev-vdW-DF2, 29 differences between them of over 0.2 eV (0.87 on average) were 58% off, and 86% had the right sign. So rev-vdW-DF2 missed our pass mark (0.2 eV and 25%, with differences under 50% off and 85% right in sign). RPBE met it. Trends between faces are barely tested. No measured case had a halogen, a precursor or a large ligand, or was on Mo or a silicide.", "That check is of clean faces. Among spectators only two values were checked, water's binding among O on Ru and CO's barrier to burning among O on Rh (with 0.44 of a layer, against the measured 0.5), and the mean absolute error was 0.18 eV (20% of the mean size) in rev-vdW-DF2, 0.33 (37%) in r²SCAN+rVV10, 0.18 (21%) in optB88-vdW and 0.27 (30%) in RPBE. These are too few for a pass.", "A lower arrangement may exist. A fragment that is no step's reactant has seldom had such a start.", "Of 161 random states and tops on covered faces, a search twice as long from another seed found one lower by over 0.1 eV for 29 (18%), by 1.12 eV at most, and only a higher one for 25. It found one for 1 of the 2 that had none.", "In 14 random cases with no spin in the narrower cells, VASP's r²SCAN+rVV10 gave the saddles' heights over their two ends within 0.008 eV of this program's on average (1.0% of their mean size), and 0.04 eV at worst."], "outcome": "The top is a saddle that was converged on DFT's forces, with a negative curvature along its mode. DFT relaxations from its two sides gave the structures before and after it. Those could stop at 0.05 eV/Å, so either may be a shelf and no true minimum.", "top_above_the_reactants_eV": {"covered": {"rev-vdW-DF2": 0.38, "r²SCAN+rVV10": 0.41, "optB88-vdW": 0.45, "RPBE": 0.41, "range": "0.07 eV, 17% of their mean size (0.07 eV without RPBE)"}, "clean": {"rev-vdW-DF2": 0.6, "r²SCAN+rVV10": 0.62, "optB88-vdW": 0.68, "RPBE": 0.6}}, "top_above_the_free_molecule_eV": {"covered": {"rev-vdW-DF2": -1.12, "r²SCAN+rVV10": -1.33, "optB88-vdW": -1.13, "RPBE": 0.07, "range": "1.40 eV, 153% of their mean size (0.21 eV without RPBE)", "signs": "differ, but only by RPBE's"}, "clean": {"rev-vdW-DF2": -1.09, "r²SCAN+rVV10": -1.32, "optB88-vdW": -1.04, "RPBE": -0.07}}, "top_above_the_products_eV": {"covered": {"rev-vdW-DF2": 1.66, "r²SCAN+rVV10": 1.83, "optB88-vdW": 1.69, "RPBE": 1.63, "range": "0.20 eV, 12% of their mean size (0.17 eV without RPBE)"}, "clean": {"rev-vdW-DF2": 1.74, "r²SCAN+rVV10": 1.86, "optB88-vdW": 1.79, "RPBE": 1.66}}, "reaction_energy_eV": {"covered": {"rev-vdW-DF2": -1.27, "r²SCAN+rVV10": -1.42, "optB88-vdW": -1.23, "RPBE": -1.22, "range": "0.20 eV, 16% of their mean size (0.19 eV without RPBE)", "signs": "agree"}, "clean": {"rev-vdW-DF2": -1.14, "r²SCAN+rVV10": -1.24, "optB88-vdW": -1.11, "RPBE": -1.06}}, "rise_of_the_top_from_the_clean_face_eV": {"rev-vdW-DF2": -0.04, "r²SCAN+rVV10": -0.02, "optB88-vdW": -0.09, "RPBE": 0.15, "range": "0.24 eV, of values near zero (0.07 eV without RPBE)", "signs": "differ, but only by RPBE's"}, "rates": {"about": "By transition-state theory, at kT/h over the highest in free energy of the top and the two sides, with no tunnelling, diffusion or count of equivalent paths. Where two fragments meet, a constant is per site, and is to be multiplied by both coverages. The adsorbate's atoms vibrate harmonically on a rigid slab, with imaginary modes and those under 50 cm⁻¹ raised to that, which understates the entropy of what is loosely bound. They leave out the layer's own vibrations and the entropy of its arrangements.", "°C": [200, 300, 400], "forward": {"rev-vdW-DF2_zero_point_change_to_the_top_eV": -0.18, "rev-vdW-DF2_prefactor_over_the_top_at_300_°C_per_s": "8.7e+12", "log10_rate_constant_per_s": {"rev-vdW-DF2": [10.7, 11.1, 11.4], "r²SCAN+rVV10": [10.5, 10.9, 11.3], "optB88-vdW": [9.9, 10.5, 10.9], "RPBE": [10.4, 10.9, 11.3], "range": [0.8, 0.6, 0.5], "range_without_RPBE": [0.8, 0.6, 0.5]}}, "backward": {"rev-vdW-DF2_zero_point_change_to_the_top_eV": -0.06, "rev-vdW-DF2_prefactor_over_the_top_at_300_°C_per_s": "1.4e+13", "log10_rate_constant_per_s": {"rev-vdW-DF2": [-4.0, -0.9, 1.2], "r²SCAN+rVV10": [-5.8, -2.4, -0.1], "optB88-vdW": [-4.3, -1.2, 1.0], "RPBE": [-3.6, -0.7, 1.4], "range": [2.2, 1.7, 1.5], "range_without_RPBE": [1.8, 1.5, 1.3]}}, "from_the_gas": {"about": "Of an ideal gas that is trapped at every collision, and then either leaves or takes this step, on 15 sites a nm². It assumes a free way to where the path begins, which may be a ready hole in the layer, so the real chance may be orders of magnitude lower.", "collisions_per_site_and_s_at_10_Pa": [12000.0, 11000.0, 10000.0], "log10_chance_per_collision_if_the_way_in_is_free": {"rev-vdW-DF2": [0.0, 0.0, 0.0], "r²SCAN+rVV10": [0.0, 0.0, 0.0], "optB88-vdW": [0.0, 0.0, 0.0], "RPBE": [-4.1, -4.2, -4.2], "range": [4.1, 4.2, 4.2], "range_without_RPBE": [0.0, 0.0, 0.0]}}}, "in_rev-vdW-DF2": {"apart": {"HCOOH*": "O to 2 Mo; C to 1 Mo; O to 1 Mo", "H*": "H to 3 Mo", "HCOO*": "O to 2 Mo (×2); C to 2 Mo"}, "along_the_path": {"before": {"eV_against_the_top_on_the_structures_mesh": -0.39, "parting_O4–H5_Å": 0.98, "bonded": "O to 2 Mo; C to 1 Mo; O to 1 Mo"}, "top": {"eV_against_the_top_on_the_structures_mesh": 0.0, "parting_O4–H5_Å": 1.25, "bonded": "O to 2 Mo; C to 2 Mo; O to 1 Mo; H to 2 Mo"}, "after": {"eV_against_the_top_on_the_structures_mesh": -2.4, "parting_O4–H5_Å": 2.98, "bonded": "O to 3 Mo; C to 3 Mo; O to 2 Mo; H to 3 Mo"}}, "at_the_top": {"bonds_to_the_slab_Å": {"O1–Mo(s)": [2.14, 2.21], "C2–Mo(s)": [2.25, 2.62], "O4–Mo(s)": [2.21], "H5–Mo(s)": [2.11, 2.16]}, "own_bonds_Å": {"O1–C2": 1.43, "C2–H3": 1.11, "C2–O4": 1.42, "O4–H5": 1.25}, "bader_charge_e": -1.31, "bader_charges_e": {"O1": -1.07, "C2": 0.62, "H3": 0.03, "O4": -1.01, "H5": 0.13}, "work_function_eV": {"the_layer_alone": 3.64, "with_it": 3.75}, "wavenumbers_cm-1": "1304i 121 184 261 329 370 429 593 821 896 961 1097 1198 1226 2869", "to_the_nearest_spectators_Å": ["H3–H(l) 1.99", "H5–H(l) 2.21", "O1–H(l) 2.54"], "structure_Å": "O1 0.00 0.00 1.53; C2 -0.37 1.35 1.77; H3 0.17 1.73 2.66; O4 -1.76 1.46 2.05; H5 -2.30 0.57 1.36; Mo(s) -1.23 -0.54 -0.15; Mo(s) 1.51 -0.50 -0.01; Mo(s) -2.12 2.16 -0.01; Mo(s) 0.56 2.14 -0.13; H(l) 1.24 3.39 2.40; H(l) -4.28 -0.13 2.06; H(l) -1.69 -1.71 2.36"}}, "notes": ["Past the top further bonds part, to give HCO* + H* + O*, so the path doesn't end at the equation's products."], "doubts": ["The barrier to getting through the layer from the gas has no estimate here, and may be what limits this step."], "run_times": ["a search for a fragment's layers with the learned potential PET-MAD (128 atoms): 2,305 s on 16 vCPUs (AMD EPYC).", "anneals by molecular dynamics, and relaxations with a learned potential, and not DFT (88 atoms): 115 s on one shared H100.", "relaxations with a learned potential, and not DFT (88 atoms): 1 s on one shared H100.", "rev-vdW-DF2 relaxation of a slab in our DFT code, 4 runs (88 atoms): 65 to 91 s each on 16 vCPUs (AMD EPYC).", "rev-vdW-DF2 single point on a slab in our DFT code, with a search for lower electronic states, 3 runs (88 to 93 atoms): 36 to 424 s each on 16 vCPUs (AMD EPYC, Intel Xeon).", "a search for a fragment's poses with the learned potential PET-MAD (69 atoms): 295 s on 16 vCPUs (AMD EPYC).", "a search for a step's saddles with the learned potential PET-MAD, 3 runs (69 to 93 atoms): 692 to 2,823 s each on 16 vCPUs (AMD EPYC, Intel Xeon).", "a search for a fragment's poses among spectators with the learned potential PET-MAD (93 atoms): 305 s on 16 vCPUs (AMD EPYC).", "rev-vdW-DF2 search for a saddle and its ends in our DFT code, with the learned potential PET-MAD choosing the steps, 2 runs (93 atoms): 1,120 to 2,458 s each on 16 vCPUs (Intel Xeon).", "r²SCAN+rVV10 single point on a slab in our DFT code, with a search for lower electronic states, 2 runs (88 to 93 atoms): 172 to 230 s each on 16 vCPUs (AMD EPYC).", "optB88-vdW single point on a slab in our DFT code, with a search for lower electronic states, 2 runs (88 to 93 atoms): 41 to 56 s each on 16 vCPUs (AMD EPYC).", "RPBE single point on a slab in our DFT code, with a search for lower electronic states, 2 runs (88 to 93 atoms): 42 s each on 16 vCPUs (AMD EPYC).", "rev-vdW-DF2 force constants of an adsorbate by finite differences in our DFT code (93 atoms): 790 s on 16 vCPUs (Intel Xeon)."]}